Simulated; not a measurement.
{"formula": "CdAl2SiO6", "space_group": "C2/c", "property": "Bader charges", "method": {"name": "r²SCAN, with Bader's analysis of the density", "program": "our DFT code", "known_error": "In our tests on over 100 crystals, our DFT code's and VASP's mean charges of an element differed by 0.01 e in the median, and by about 0.3 e at most, in perchlorates, where our DFT code's match a calculation with all the electrons."}, "notes": ["Sites are numbered by element in the order of the structure's list, and are given only where an element's atoms differ by 0.05 e or more.", "A Bader charge is not an oxidation state: in a salt it's usually smaller, and in an alloy it also counts how the atoms share the space.", "Our own script averages the atoms' charges, and gives any maximum of the density on a bond between two like atoms of a non-metal or metalloid to those atoms.", "The remaining notes are on the crystal's structure and ground state.", "The gap in r²SCAN is typically 20 to 30% too narrow, by our tests."], "structure": {"cell": {"a": 8.641, "b": 10.502, "c": 5.648, "beta": 115.31}, "sites": [["Cd", "4e", 0, 0.1077, 0.25], ["Al", "8f", 0.1297, 0.4214, 0.1631], ["Si", "4e", 0, 0.8116, 0.25], ["O", "8f", 0.0923, 0.2629, 0.026], ["O", "8f", 0.1215, 0.4435, 0.47], ["O", "8f", 0.1308, 0.0903, 0.6963]], "relaxed_in": "r²SCAN", "starting_structure": "a calculated one from the Alexandria database"}, "values": {"mean_charges_e": {"Cd": 1.39, "Al": 2.59, "Si": 3.32, "O": -1.65}, "charges_of_unlike_sites_e": {"O1": -1.64, "O2": -1.7, "O3": -1.6}, "mean_basin_volumes_Å3": {"Cd": 15.3, "Al": 3.3, "Si": 2.9, "O": 15.2}}, "ground_state": {"method": "r²SCAN", "program": "our DFT code", "energy_above_hull_meV_per_atom": 70, "magnetic_order": "none"}, "run_times": {"this_property": ["Our DFT code, r²SCAN single point with Bader charges (20 atoms, 175 k-points): 21 s on 16 vCPUs (Intel Xeon)."]}}